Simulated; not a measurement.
{"formula": "La2RhIn", "space_group": "Cmcm", "property": "relaxed structure and formation energy", "method": {"name": "r²SCAN", "program": "dft", "known_error": "On alloys and other crystals with few anions or none in our tests, it missed measured formation enthalpies by 0.05 eV per atom and volumes by 1.5% on average. Its competing phases and elements may have used any of our builds. Put on one zero, their energies agreed within 0.13 meV per atom in nine of ten, but about one magnetic run in fifty ended in another state."}, "notes": ["A learned potential took the relaxation's first steps, and DFT finished it. No distortion of lower symmetry was looked for, except any that an order of spins or orbitals brings, so the crystal may be unstable against one.", "The hull is built from a list of measured and predicted phases of these elements, in the same method. Most of those were relaxed by a learned potential and then loosely by DFT, which in a few left the potential's cell as it was.", "In our tests the cohesive energies of 22 transition metals missed by 0.4 eV per atom on average, and a compound carries its elements' errors in proportion.", "The states at the Fermi level are averaged over about 0.1 eV.", "The formation energy is relative to double hcp La, fcc Rh and tetragonal In."], "structure": {"cell": {"a": 4.045, "b": 15.481, "c": 7.38}, "sites": [["La", "8f", 0, 0.1423, 0.0016], ["Rh", "4c", 0, 0.3148, 0.25], ["In", "4c", 0, 0.4976, 0.25]], "relaxed_in": "r²SCAN", "before_relaxation": {"source": "a calculated one from the Alexandria database", "space_group": "Cmcm", "cell": {"a": 4.031, "b": 15.204, "c": 7.526}, "sites": [["La", "8f", 0, 0.1411, 0.0019], ["Rh", "4c", 0, 0.3077, 0.25], ["In", "4c", 0, 0.4968, 0.25]]}}, "values": {"formation_energy_eV_per_atom": -0.714, "energy_above_hull_meV_per_atom": 31, "cohesive_energy_eV_per_atom": 4.64, "band_gap_eV": 0.0, "states_at_fermi_level_per_eV_per_atom": 0.7, "unenhanced_sommerfeld_coefficient_mJ_per_K2_per_mol_of_atoms": 1.64, "density_g_per_cm3": 7.12, "volume_Å3_per_atom": 28.89, "magnetic_order": "none", "dimensions_of_bonding": 3, "is_polar": false, "nearest_neighbours_Å": {"La–Rh": 2.82, "Rh–In": 2.83}, "neighbours": {"La": "3 Rh (2 at 2.82 and 1 at 3.24 Å, the nearest two 91° apart), 4 In (2 at 3.50 and 2 at 3.53 Å) and 4 La (1 at 3.67, 1 at 3.71 and 2 at 3.90 Å)", "Rh": "6 La (4 at 2.82 and 2 at 3.24 Å) and 1 In at 2.83 Å", "In": "1 Rh at 2.83 Å and 8 La (4 at 3.50 and 4 at 3.53 Å)"}, "shortest_distances_of_other_pairs_Å": {"In–In": 3.69}, "lowest_mixture_of_other_formulas": [{"formula": "La11Rh4In9", "space_group": "Cmmm", "share_of_atoms": 0.667, "formation_energy_eV_per_atom": -0.757, "structure_is_from": "Alexandria"}, {"formula": "La4Rh3", "space_group": "I-43d", "share_of_atoms": 0.259, "formation_energy_eV_per_atom": -0.736, "structure_is_from": "the Materials Project"}, {"formula": "La5Rh3", "space_group": "P-1", "share_of_atoms": 0.074, "formation_energy_eV_per_atom": -0.67, "structure_is_from": "Alexandria"}], "energy_above_that_mixture_meV_per_atom": 31}, "notes_on_the_results": {"notes": ["Another structure of this formula, one built by analogy with a form of La₂RhTl, in space group Pnma, lies 26 meV per atom below the crystal. That structure has a formation energy of −0.740 eV per atom and 28.5 Å³ per atom, and is listed with 16 atoms in its primitive cell. On its own mesh of k-points, that structure's gap is zero in r²SCAN.", "No lower state came from starting with parallel or opposed spins."]}, "run_times": {"relaxation_and_ground_state": ["The learned potential PET-MAD, first guess at the structure, which DFT may not use (8 atoms): 12 s on 4 vCPUs (AMD EPYC).", "r²SCAN single point, 9 runs (8 atoms): from 15 s (192 k-points, light settings) to 47 s (160 k-points, spin-polarised, light settings) on 4 vCPUs (Intel Xeon), summing to 4.3 min.", "r²SCAN single point, 3 runs (spin-polarised, light settings): from 12 s (8 atoms, 160 k-points) to 24 s (16 atoms, 96 k-points) on 16 vCPUs (Intel Xeon), summing to 56 s.", "r²SCAN relaxation (8 atoms, 200 k-points, 7 steps): 15 s on 16 vCPUs (Intel Xeon).", "r²SCAN single point with band energies (8 atoms, 192 k-points, bands at 208 k-points): 16 s on 16 vCPUs (Intel Xeon).", "Together these used 41 vCPU-minutes."]}}